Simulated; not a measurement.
{"formula": "C8H24AsGaSi2", "space_group": "P-1", "property": "electric field gradients and quadrupole couplings", "method": {"name": "r²SCAN+rVV10", "program": "dft", "known_error": "In our tests on 74 crystals, 83 quadrupole couplings of various elements lay typically 10% from the measured ones, and within 25% four times in five, though small ones can be far off."}, "notes": ["The gradients are for atoms at rest. Vzz is the tensor's principal value of largest size. A coupling is the size of eQVzz/h, for the isotope's tabulated quadrupole moment Q (Stone, IAEA, INDC(NDS)-0833, 2021). A site's number counts its element's sites in the structure's order.", "Our tests had no ²H. Where water or a CH₃, NH₃ or NH₄ group turns, a measured coupling is an average, and can be far smaller.", "The remaining notes are on the crystal's structure and ground state.", "In a crystal of molecules, the gap in r²SCAN+rVV10 was typically 35 to 45% narrower than by G₀W₀ in our tests."], "structure": {"cell": {"a": 8.982, "b": 9.226, "c": 9.559, "alpha": 78.93, "beta": 81.56, "gamma": 66.11}, "sites": [["Ga", "2i", 0.0443, 0.1503, 0.0681], ["Si", "2i", 0.1934, 0.1223, 0.6566], ["Si", "2i", 0.2603, 0.6827, 0.2467], ["C", "2i", 0.1254, 0.1579, 0.4726], ["C", "2i", 0.1291, 0.6638, 0.8546], ["C", "2i", 0.249, 0.2918, 0.6758], ["C", "2i", 0.2741, 0.125, 0.0671], ["C", "2i", 0.2342, 0.4873, 0.2858], ["C", "2i", 0.3175, 0.7245, 0.4111], ["C", "2i", 0.3729, 0.9274, 0.6869], ["C", "2i", 0.4249, 0.6776, 0.1014], ["As", "2i", 0.0165, 0.8874, 0.1687], ["H", "2i", 0.0265, 0.2757, 0.4534], ["H", "2i", 0.0825, 0.0686, 0.454], ["H", "2i", 0.1432, 0.4056, 0.6678], ["H", "2i", 0.0989, 0.6558, 0.7506], ["H", "2i", 0.138, 0.5528, 0.9255], ["H", "2i", 0.1509, 0.4834, 0.3806], ["H", "2i", 0.2254, 0.1581, 0.392], ["H", "2i", 0.1858, 0.466, 0.1967], ["H", "2i", 0.224, 0.7354, 0.4999], ["H", "2i", 0.2982, 0.2739, 0.7784], ["H", "2i", 0.2811, 0.2428, 0.0504], ["H", "2i", 0.2485, 0.6712, 0.8411], ["H", "2i", 0.3228, 0.0618, 0.1698], ["H", "2i", 0.3414, 0.303, 0.5909], ["H", "2i", 0.34, 0.8348, 0.3891], ["H", "2i", 0.3537, 0.0585, -0.0164], ["H", "2i", 0.346, 0.8284, 0.6667], ["H", "2i", 0.3516, 0.3878, 0.3059], ["H", "2i", 0.4095, 0.9007, 0.7961], ["H", "2i", 0.4017, 0.6488, 0.0034], ["H", "2i", 0.4379, 0.7926, 0.0765], ["H", "2i", 0.4304, 0.6265, 0.4459], ["H", "2i", 0.4778, 0.9319, 0.6143], ["H", "2i", 0.4582, 0.4134, 0.8639]], "relaxed_in": "r²SCAN+rVV10", "starting_structure": "a calculated one from the Materials Project"}, "values": {"sites": {"Ga": {"Vzz_1e21_V_per_m2": -17.5, "asymmetry": 0.74, "isotope": "69Ga", "quadrupole_coupling_size_MHz": 72.4, "highest_NQR_line_MHz": 39.3}, "Si1": {"Vzz_1e21_V_per_m2": 4.06, "asymmetry": 0.06}, "Si2": {"Vzz_1e21_V_per_m2": 4.14, "asymmetry": 0.15}, "C1": {"Vzz_1e21_V_per_m2": -0.99, "asymmetry": 0.17}, "C2": {"Vzz_1e21_V_per_m2": -0.82, "asymmetry": 0.21}, "C3": {"Vzz_1e21_V_per_m2": -0.92, "asymmetry": 0.21}, "C4": {"Vzz_1e21_V_per_m2": -0.81, "asymmetry": 0.13}, "C5": {"Vzz_1e21_V_per_m2": -1.0, "asymmetry": 0.16}, "C6": {"Vzz_1e21_V_per_m2": -1.01, "asymmetry": 0.19}, "C7": {"Vzz_1e21_V_per_m2": -0.92, "asymmetry": 0.38}, "C8": {"Vzz_1e21_V_per_m2": -0.83, "asymmetry": 0.2}, "As": {"Vzz_1e21_V_per_m2": -6.8, "asymmetry": 0.72, "Vzz_axis": "at 87° to its shortest bond (to Si)", "isotope": "75As", "quadrupole_coupling_size_MHz": 51.2, "highest_NQR_line_MHz": 27.7}, "H1": {"Vzz_1e21_V_per_m2": 2.88, "asymmetry": 0.03, "isotope": "2H", "quadrupole_coupling_size_MHz": 0.199, "highest_NQR_line_MHz": 0.151}, "H2": {"Vzz_1e21_V_per_m2": 2.87, "asymmetry": 0.03, "isotope": "2H", "quadrupole_coupling_size_MHz": 0.199, "highest_NQR_line_MHz": 0.151}, "H3": {"Vzz_1e21_V_per_m2": 2.89, "asymmetry": 0.03, "isotope": "2H", "quadrupole_coupling_size_MHz": 0.199, "highest_NQR_line_MHz": 0.151}, "H4": {"Vzz_1e21_V_per_m2": 2.93, "asymmetry": 0.05, "isotope": "2H", "quadrupole_coupling_size_MHz": 0.203, "highest_NQR_line_MHz": 0.154}, "H5": {"Vzz_1e21_V_per_m2": 2.89, "asymmetry": 0.04, "isotope": "2H", "quadrupole_coupling_size_MHz": 0.2, "highest_NQR_line_MHz": 0.152}, "H6": {"Vzz_1e21_V_per_m2": 2.89, "asymmetry": 0.03, "isotope": "2H", "quadrupole_coupling_size_MHz": 0.2, "highest_NQR_line_MHz": 0.151}, "H7": {"Vzz_1e21_V_per_m2": 2.84, "asymmetry": 0.03, "isotope": "2H", "quadrupole_coupling_size_MHz": 0.196, "highest_NQR_line_MHz": 0.148}, "H8": {"Vzz_1e21_V_per_m2": 2.87, "asymmetry": 0.03, "isotope": "2H", "quadrupole_coupling_size_MHz": 0.198, "highest_NQR_line_MHz": 0.15}, "H9": {"Vzz_1e21_V_per_m2": 2.88, "asymmetry": 0.02, "isotope": "2H", "quadrupole_coupling_size_MHz": 0.199, "highest_NQR_line_MHz": 0.151}, "H10": {"Vzz_1e21_V_per_m2": 2.86, "asymmetry": 0.03, "isotope": "2H", "quadrupole_coupling_size_MHz": 0.198, "highest_NQR_line_MHz": 0.15}, "H11": {"Vzz_1e21_V_per_m2": 2.89, "asymmetry": 0.04, "isotope": "2H", "quadrupole_coupling_size_MHz": 0.2, "highest_NQR_line_MHz": 0.152}, "H12": {"Vzz_1e21_V_per_m2": 2.96, "asymmetry": 0.05, "isotope": "2H", "quadrupole_coupling_size_MHz": 0.204, "highest_NQR_line_MHz": 0.156}, "H13": {"Vzz_1e21_V_per_m2": 2.91, "asymmetry": 0.05, "isotope": "2H", "quadrupole_coupling_size_MHz": 0.201, "highest_NQR_line_MHz": 0.153}, "H14": {"Vzz_1e21_V_per_m2": 2.85, "asymmetry": 0.02, "isotope": "2H", "quadrupole_coupling_size_MHz": 0.197, "highest_NQR_line_MHz": 0.149}, "H15": {"Vzz_1e21_V_per_m2": 2.87, "asymmetry": 0.03, "isotope": "2H", "quadrupole_coupling_size_MHz": 0.199, "highest_NQR_line_MHz": 0.15}, "H16": {"Vzz_1e21_V_per_m2": 2.92, "asymmetry": 0.05, "isotope": "2H", "quadrupole_coupling_size_MHz": 0.202, "highest_NQR_line_MHz": 0.154}, "H17": {"Vzz_1e21_V_per_m2": 2.87, "asymmetry": 0.02, "isotope": "2H", "quadrupole_coupling_size_MHz": 0.198, "highest_NQR_line_MHz": 0.15}, "H18": {"Vzz_1e21_V_per_m2": 2.82, "asymmetry": 0.02, "isotope": "2H", "quadrupole_coupling_size_MHz": 0.195, "highest_NQR_line_MHz": 0.148}, "H19": {"Vzz_1e21_V_per_m2": 2.85, "asymmetry": 0.03, "isotope": "2H", "quadrupole_coupling_size_MHz": 0.197, "highest_NQR_line_MHz": 0.149}, "H20": {"Vzz_1e21_V_per_m2": 2.9, "asymmetry": 0.03, "isotope": "2H", "quadrupole_coupling_size_MHz": 0.201, "highest_NQR_line_MHz": 0.152}, "H21": {"Vzz_1e21_V_per_m2": 2.86, "asymmetry": 0.03, "isotope": "2H", "quadrupole_coupling_size_MHz": 0.198, "highest_NQR_line_MHz": 0.15}, "H22": {"Vzz_1e21_V_per_m2": 2.86, "asymmetry": 0.03, "isotope": "2H", "quadrupole_coupling_size_MHz": 0.197, "highest_NQR_line_MHz": 0.149}, "H23": {"Vzz_1e21_V_per_m2": 2.86, "asymmetry": 0.02, "isotope": "2H", "quadrupole_coupling_size_MHz": 0.198, "highest_NQR_line_MHz": 0.149}, "H24": {"Vzz_1e21_V_per_m2": 2.81, "asymmetry": 0.03, "isotope": "2H", "quadrupole_coupling_size_MHz": 0.194, "highest_NQR_line_MHz": 0.147}}}, "ground_state": {"method": "r²SCAN+rVV10", "program": "dft", "energy_above_hull_meV_per_atom": 69, "magnetic_order": "none"}, "notes_on_the_results": {"notes": ["By Löwdin's projections, As's p orbital along the axis of Vzz holds 1.38 electrons, and the two across it 1.20 each on average. These counts move charge from anions to cations, so they compare only between sites with like neighbours, and to about 0.03 electron. In our tests an imbalance of under 0.2 electron followed the gradient poorly."]}, "run_times": {"this_property": ["r²SCAN+rVV10 single point with electric field gradients (72 atoms, 60 k-points): 27 s on 16 vCPUs (AMD EPYC).", "r²SCAN+rVV10 single point (72 atoms, 60 k-points): 43 s on 16 vCPUs (AMD EPYC).", "Together these used 19 vCPU-minutes."]}}